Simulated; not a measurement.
{"formula": "CsMg4AsP2", "space_group": "P4/mmm", "property": "effective masses", "method": {"name": "r²SCAN+rVV10 without spin–orbit coupling or phonons, as the bare bands' conductivity masses, averaged over each edge's carriers at 300 K", "program": "The DFT code and BoltzTraP2 26.3.1", "known_error": "In our tests against HSE06 with spin–orbit coupling, r²SCAN's mean masses were 8% off for the electrons of 12 semiconductors and 13% off for the holes of nine, which were mostly too light."}, "notes": ["A carrier's mass is the harmonic mean over directions.", "The distance to the next band is the least at one k-point, among the states within 0.1 eV of the edge.", "Coordinates of k are in the reciprocal axes of the conventional cell.", "The remaining notes are on the crystal's structure and ground state.", "The gap in r²SCAN+rVV10 is typically 20 to 30% too narrow, by our tests."], "structure": {"cell": {"a": 4.398, "c": 10.543}, "sites": [["Cs", "1a", 0, 0, 0], ["Mg", "4i", 0, 0.5, 0.3407], ["As", "1b", 0, 0, 0.5], ["P", "2h", 0.5, 0.5, 0.2232]], "relaxed_in": "r²SCAN+rVV10", "starting_structure": "a calculated one from the Open Quantum Materials Database"}, "values": {"electron_mass_mₑ": 0.36, "electron_masses_by_direction_mₑ": {"in the ab plane": 0.35, "along c": 0.4}, "electron_density_of_states_mass_mₑ": 0.36, "effective_density_of_conduction_states_at_300_K_per_cm3": 5.3e+18, "conduction_bottom_at": "M", "distance_to_the_next_conduction_band_eV": 1.15, "hole_mass_mₑ": 1.4, "hole_masses_by_direction_mₑ": {"in the ab plane": 1.9, "along c": 0.92}, "hole_density_of_states_mass_mₑ": 3.4, "effective_density_of_valence_states_at_300_K_per_cm3": 1.6e+20, "valence_top_at": "near k = (0.08, 0.08, 0)", "distance_to_the_next_valence_band_eV": 0.09}, "ground_state": {"method": "r²SCAN+rVV10", "program": "dft", "energy_above_hull_meV_per_atom": 18, "magnetic_order": "none"}, "run_times": {"this_property": ["r²SCAN+rVV10 single point with band energies, 3 runs (8 atoms, 64 k-points): from 6 s (bands at 1 k-point) to 12 s (bands at 40 k-points) on 4 vCPUs (Intel Xeon), summing to 26 s.", "r²SCAN+rVV10 single point with band energies, 4 runs (8 atoms, 64 k-points): from 6 s (bands at 187 k-points) to 11 s (bands at 320 k-points) on 16 vCPUs, summing to 37 s.", "BoltzTraP2, band interpolation and Boltzmann transport (8 atoms, 4 bands, 475 irreducible k-points): 14 s on 4 vCPUs (AMD EPYC).", "Together these used 13 vCPU-minutes."]}}